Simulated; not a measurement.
{"formula": "Cs2TlMnCl6", "space_group": "Fm-3m", "property": "magnetic ground state among collinear orders", "method": {"name": "r²SCAN+U+rVV10 (U = 1.7 eV on Mn)", "program": "dft", "known_error": "On oxides and halides with a U in our tests, it told rightly whether a magnet has a net moment or is an antiferromagnet in 158 of 184, missed measured ordered moments by 0.3 μB on average, and gave an order to 10 of 11 that really have none. Its competing phases and elements may have used any of our builds. Put on one zero, their energies agreed within 0.13 meV per atom in nine of ten, but about one magnetic run in fifty ended in another state."}, "notes": ["The moments are spins alone, and a site's is that within a sphere whose radius is about 0.4 of its atom's shortest bond.", "The values with spin–orbit coupling rest on a further run, with no atom moved and the spins started along c. All the others leave it out."], "caution": "Some of these results are doubtful; see the notes after them.", "values": {"magnetic_order": "antiferromagnetic", "kind_of_order_is_decided_in_this_method": true, "net_moment_μB_per_formula_unit": 0.0, "site_moments_μB": {"Tl": [0.06, -0.06], "Mn": [4.27, -4.27]}, "with_spin_orbit": {"sizes_of_spin_moments_μB": {"Mn": 4.27}}, "without_it_on_the_same_k_points": {"sizes_of_spin_moments_μB": {"Mn": 4.27}}, "list_of_orders": [{"order": "the ground state's order (spins opposed in 2/3 of the Mn–Mn pairs at 7.47 Å)", "energy_meV_per_magnetic_atom": -8.5}, {"order": "parallel spins", "energy_meV_per_magnetic_atom": 0}, {"order": "spins opposed in half of the Mn–Mn pairs at 7.47 Å", "energy_meV_per_magnetic_atom": 4.3}]}, "structure": {"cell": {"a": 10.568}, "sites": [["Cs", "8c", 0.25, 0.25, 0.25], ["Tl", "4a", 0, 0, 0], ["Mn", "4b", 0.5, 0.5, 0.5], ["Cl", "24e", 0.2665, 0, 0]], "relaxed_in": "r²SCAN+U+rVV10 (U = 1.7 eV on Mn)", "starting_structure": "a calculated one from the Open Quantum Materials Database"}, "ground_state": {"method": "r²SCAN+U+rVV10", "program": "dft", "energy_above_hull_meV_per_atom": 33}, "notes_on_the_results": {"notes": ["By their coarse meshes of k-points, the list's energies can be several meV off.", "The crystal's relaxation began in space group R-3 with 10 atoms in the primitive cell, and ended within 0.03 Å of the higher symmetry of space group Fm-3m.", "Spins are opposed in 2/3 of the Mn–Mn pairs at 7.47 Å and in none at 10.57 Å. The spins form alternating (100) layers, 5.3 Å apart. With its spins parallel, the net moment is 4.23 μB per formula unit, which counts the spin outside the spheres too.", "This is the lowest state found from seven collinear starts. The list's distances and energies, per Mn, are from rougher runs with fewer k-points, on the structure relaxed from parallel spins. With the two compared states relaxed and with the full k-points, this state lies 8.9 meV per Mn below parallel spins.", "In its magnetic order, a distortion strains the crystal by up to 0.2%, which is averaged out in the structure that is given.", "The electrons with a U may settle in several states, and this is the lowest that a search found in this cell.", "The crystal comes out as a metal with its U, which suits insulators: a U favours moments, and an order of charges or orbitals that would open a gap can be missed."]}}